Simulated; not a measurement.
{"step": "Rh(C2H4)2(acac)* + O* → Rh(CH3C(O)CHC(CH2)O)(C2H4)2* + OH*", "covered_by": "O*, 12 in the cell, or 7.6 a nm²", "abbreviations": {"acac": "acetylacetonate, C5H7O2"}, "face": "Rh(111)", "about": "Part of a network of reactions for the thermal atomic layer deposition of Rh on itself. The slab was cut from the crystal at rev-vdW-DF2's lattice (a = 3.811 Å), and is 6.6 Å thick, with its lowest 50% of atoms held. In rev-vdW-DF2's tests of this slab with Cl, CO and an adatom, a finer k-mesh than the energies' moved an energy of adsorption by up to 0.01 eV (0.6%), a wider cell (where the site was the same) by 0.04 eV (2.1%), and more held layers by 0.06 eV (3.0%), where the percentages are of those energies' mean size. The clean slab has no moment in rev-vdW-DF2, but r²SCAN+rVV10 has a magnetic state that is 3 meV an atom lower, which isn't used.", "method": "Plane-wave PAW DFT in our DFT code. rev-vdW-DF2 made the structures and vibrations, from starts that learned potentials proposed, and r²SCAN+rVV10, optB88-vdW and RPBE are single points on those structures. optB88-vdW is close kin to rev-vdW-DF2, so their agreement shows little. RPBE has no dispersion, so it binds large fragments too weakly, to the slab and to each other. A star marks what is adsorbed. Energies are electronic, with no zero-point energy unless they say so. PET-MAD ran with D3 dispersion. The slab is Rh100, with its lowest 50 atoms held, in a cell of 1.57 nm² by 25 Å, with a dipole correction. Its k-mesh is 2×2 shifted for structures and 3×3 for energies, which are extrapolated from a Gaussian smearing of 0.2 eV. Each energy had a search for lower electronic states. rev-vdW-DF2's also tested for a magnet, and the other methods have spin only where it found one. In a bond or a structure the slab's atoms are marked (s) and the layer's (l), and z is from the slab's highest atom under the layer alone. Atoms count as bonded within 1.22 times the sum of their covalent radii plus 0.1 Å, and hollows of different stacking aren't told apart. Wavenumbers are with the slab held still, so by the reduced mass the stretch of a bond to one of its atoms is too low, by up to about half where that atom is much the lighter. The layer is held still too, so the stretch of a heavy atom's bond to one of its light atoms can be several times too low. The layer's copies are spectators, and whatever the equation names is added to them. Every structure has that same count, which stay whole on the slab but are arranged anew, and its energy is taken against the layer alone, as its own search arranged it, which needn't be the lowest way. What is added can squeeze the spectators into the rest of a small cell, which can cost more than on a wide face at this coverage. Only a metal atom that is added, bare or in a complex, may bond to spectators, and not if one of its ligands is their like. Any other bond to one counts as another species, and so as another step. Whether such a layer would form, or last at a process's temperature, isn't tested here. Each reactant and product is at its lowest found, in a cell of its own with the whole layer. But Rh(C2H4)2(acac)* was sought by landing the free molecule, so a lower form may lie behind a barrier. A path may pass through such a form, and the values still count from the given one.", "the_layer_alone_in_rev-vdW-DF2": {"copies_by_their_bonds": {"O to 3 Rh": 12}}, "search": "The learned potential PET-MAD began 18 scans and 40 guesses with the bonds half made, tried tops in 64 further arrangements of the spectators, and refined the lowest. DFT tried 3 of its lowest paths, and a lower one may exist. Moves between sites, of the spectators too, are taken to be faster than the step.", "known_errors": ["Against 15 barriers of small molecules on Ru, Rh, Ir and NiAl, derived from measurements (three are those of functionals that match molecular beams, one of them RPBE), the mean absolute error was 0.41 eV (46% of the mean size) in rev-vdW-DF2, 0.50 (55%) in r²SCAN+rVV10, 0.35 (39%) in optB88-vdW and 0.16 (18%) in RPBE. On average rev-vdW-DF2 put the 7 from the gas 0.56 eV (77%) too low, the 5 splittings on the surface 0.29 eV (31%) too low and the 3 recombinations 0.28 eV (22%) too high. In rev-vdW-DF2, 29 differences between them of over 0.2 eV (0.87 on average) were 58% off, and 86% had the right sign. So rev-vdW-DF2 missed our pass mark (0.2 eV and 25%, with differences under 50% off and 85% right in sign). RPBE met it. Trends between faces are barely tested. No measured case had a halogen, a precursor or a large ligand, or was on Mo or a silicide.", "In all 26 whole reactions that were checked against tabulated enthalpies (of metal halides, carbonyls and RuO₄), all four methods put the way from the gaseous precursor to the film too far uphill, by a mean 1.6 to 1.9 eV a molecule (47% to 57% of the mean size). Their spread doesn't show this error, and how it's shared among the steps is unknown.", "That check is of clean faces. Among spectators only two values were checked, water's binding among O on Ru and CO's barrier to burning among O on Rh (with 0.44 of a layer, against the measured 0.5), and the mean absolute error was 0.18 eV (20% of the mean size) in rev-vdW-DF2, 0.33 (37%) in r²SCAN+rVV10, 0.18 (21%) in optB88-vdW and 0.27 (30%) in RPBE. These are too few for a pass.", "A lower arrangement may exist. A fragment that is no step's reactant has seldom had such a start.", "Of 161 random states and tops on covered faces, a search twice as long from another seed found one lower by over 0.1 eV for 29 (18%), by 1.12 eV at most, and only a higher one for 25. It found one for 1 of the 2 that had none.", "In 14 random cases with no spin in the narrower cells, VASP's r²SCAN+rVV10 gave the saddles' heights over their two ends within 0.008 eV of this program's on average (1.0% of their mean size), and 0.04 eV at worst."], "outcome": "The top is a saddle that was converged on DFT's forces, with a negative curvature along its mode. DFT relaxations from its two sides gave the structures before and after it. Those could stop at 0.05 eV/Å, so either may be a shelf and no true minimum.", "top_above_the_reactants_eV": {"covered": {"rev-vdW-DF2": 1.25, "r²SCAN+rVV10": 0.89, "optB88-vdW": 1.48, "RPBE": 2.43, "range": "1.54 eV, 102% of their mean size (0.59 eV without RPBE)"}, "clean": {"rev-vdW-DF2": 1.06, "r²SCAN+rVV10": 1.1, "optB88-vdW": 1.05, "RPBE": 1.05}}, "rise_of_the_top_from_the_clean_face_eV": {"rev-vdW-DF2": 1.94, "r²SCAN+rVV10": 1.84, "optB88-vdW": 1.87, "RPBE": 2.29, "range": "0.45 eV, 23% of their mean size (0.10 eV without RPBE)", "signs": "agree"}, "rates": {"about": "By transition-state theory, at kT/h over the highest in free energy of the top and the two sides, with no tunnelling, diffusion or count of equivalent paths. Where two fragments meet, a constant is per site, and is to be multiplied by both coverages. The adsorbate's atoms vibrate harmonically on a rigid slab, with imaginary modes and those under 50 cm⁻¹ raised to that, which understates the entropy of what is loosely bound. They leave out the layer's own vibrations and the entropy of its arrangements. The products apart have no energy here, so no rise to them is counted.", "°C": [200, 300, 400], "forward": {"rev-vdW-DF2_zero_point_change_to_the_top_eV": -0.2, "rev-vdW-DF2_prefactor_over_the_top_at_300_°C_per_s": "1.6e+11", "log10_rate_constant_per_s": {"rev-vdW-DF2": [0.0, 2.0, 3.4], "r²SCAN+rVV10": [3.9, 5.2, 6.1], "optB88-vdW": [-2.4, 0.0, 1.7], "RPBE": [-12.5, -8.4, -5.5], "range": [16.4, 13.6, 11.6], "range_without_RPBE": [6.3, 5.2, 4.4]}}}, "in_rev-vdW-DF2": {"apart": {"Rh(C2H4)2(acac)*": "it lies clear of the slab; Rh to a spectator's O", "O*": "O to 3 Rh"}, "along_the_path": {"before": {"eV_against_the_top_on_the_structures_mesh": -0.71, "parting_C14–H16_Å": 1.1, "forming_H16–O28_Å": 2.4, "bonded": "C to 1 Rh (×3); O to 1 Rh (×2); O to 3 Rh"}, "top": {"eV_against_the_top_on_the_structures_mesh": 0.0, "parting_C14–H16_Å": 1.44, "forming_H16–O28_Å": 1.18, "bonded": "O to 1 Rh (×2); C to 1 Rh (×2); O to 3 Rh"}, "after": {"eV_against_the_top_on_the_structures_mesh": -0.18, "parting_C14–H16_Å": 2.15, "forming_H16–O28_Å": 0.99, "bonded": "Rh to 1 Rh; O to 1 Rh (×2); C to 1 Rh (×2); O to 2 Rh"}}, "at_the_top": {"bonds_to_the_slab_Å": {"O19–Rh(s)": [2.16], "C20–Rh(s)": [2.18], "C22–Rh(s)": [2.25], "O27–Rh(s)": [2.11], "O28–Rh(s)": [2.03, 2.1, 2.12]}, "own_bonds_Å": {"Rh1–C2": 2.12, "Rh1–C5": 2.14, "C2–C5": 1.4, "Rh1–C8": 2.13, "Rh1–C11": 2.14, "C8–C11": 1.4, "C14–C18": 1.4, "Rh1–O19": 2.11, "C18–O19": 1.34, "C18–C20": 1.46, "C20–C22": 1.44, "C22–C23": 1.51, "Rh1–O27": 2.09, "C22–O27": 1.37, "H16–O28": 1.18}, "bader_charge_e": -0.53, "bader_charges_e": {"Rh1": 0.67, "C2": -0.08, "C5": -0.07, "C8": -0.07, "C11": -0.06, "C14": -0.15, "C18": 0.61, "O19": -1.06, "C20": -0.09, "C22": 0.5, "C23": 0.01, "O27": -1.02, "O28": -0.88}, "work_function_eV": {"the_layer_alone": 6.37, "with_it": 4.91}, "wavenumbers_cm-1": "1125i 52 63 81 91 109 121 146 158 162 175 207 225 236 258 267 276 284 335 361 376 387 398 400 416 428 463 483 507 533 546 617 627 657 678 702 803 812 823 886 889 912 912 925 962 966 975 981 985 987 993 1106 1123 1181 1184 1188 1231 1237 1239 1274 1317 1349 1388 1397 1416 1417 1422 1492 1499 1500 2867 2923 3012 3022 3024 3027 3043 3044 3050 3088 3097 3118 3120 3136", "to_the_nearest_spectators_Å": ["H6–O(l) 2.38", "H25–O(l) 2.43", "H12–O(l) 2.50"], "structure_Å": "Rh1 0.00 0.00 2.87; C2 1.12 0.70 4.53; H3 1.16 -0.04 5.33; H4 0.68 1.66 4.81; C5 1.98 0.60 3.43; H6 2.20 1.49 2.83; H7 2.69 -0.22 3.34; C8 -0.61 -1.61 4.12; H9 -0.55 -1.32 5.17; H10 -1.60 -1.92 3.77; C11 0.52 -2.00 3.41; H12 0.42 -2.65 2.53; H13 1.51 -2.02 3.88; C14 -1.15 3.68 3.26; H15 -1.99 3.97 3.89; H16 -1.33 4.68 2.23; H17 -0.14 3.95 3.61; C18 -1.27 2.51 2.50; O19 -0.17 1.93 2.02; C20 -2.58 1.94 2.18; H21 -3.43 2.51 2.57; C22 -2.82 0.53 2.02; C23 -4.08 -0.06 2.61; H24 -3.83 -0.35 3.65; H25 -4.92 0.64 2.63; H26 -4.39 -1.00 2.11; O27 -1.82 -0.39 1.92; O28 -1.50 5.29 1.24; Rh(s) -0.17 1.62 -0.12; Rh(s) -2.86 1.61 0.04; Rh(s) -1.51 -0.68 -0.14; Rh(s) -1.52 3.89 -0.23; Rh(s) -2.90 6.28 0.00; Rh(s) -0.17 6.25 -0.08; O(l) 2.52 3.12 1.13; O(l) -6.85 0.78 1.16; O(l) -1.37 -3.74 1.17"}}, "notes": ["Rh(C2H4)2(acac)* is bound differently on the clean face (Rh to 2 Rh; C to 1 Rh (×3); O to 1 Rh (×2)), so the two faces' values are of unlike states.", "Some of the clean face's values are from a cell of another width."], "doubts": ["Some of these results are doubtful; see the notes after them."], "notes_on_the_results": {"doubts": ["On PET-MAD 12 of 112 starts of Rh(C2H4)2(acac)* on the clean face broke up, so it may split as it lands. Its state is only the lowest that stayed whole."]}, "run_times": ["a search for a fragment's layers with the learned potential PET-MAD (133 atoms): 1,316 s on 16 vCPUs (AMD EPYC).", "anneals by molecular dynamics, and relaxations with a learned potential, and not DFT (112 atoms): 91 s on one shared H100.", "relaxations with a learned potential, and not DFT (112 atoms): 1 s on one shared H100.", "rev-vdW-DF2 relaxation of a slab in our DFT code, 5 runs (112 atoms): 83 to 140 s each on 16 vCPUs (AMD EPYC, Intel Xeon).", "rev-vdW-DF2 single point on a slab in our DFT code, with a search for lower electronic states, 4 runs (112 to 140 atoms): 50 to 2,550 s each on 16 vCPUs (AMD EPYC, Intel Xeon).", "a search for a fragment's poses with the learned potential PET-MAD (127 atoms): 2,050 s on 16 vCPUs (AMD EPYC).", "a search for a step's saddles with the learned potential PET-MAD, 2 runs (128 to 140 atoms): 1,578 to 1,779 s each on 16 vCPUs (AMD EPYC, Intel Xeon).", "a search for a fragment's poses among spectators with the learned potential PET-MAD (139 atoms): 1,795 s on 16 vCPUs (AMD EPYC).", "rev-vdW-DF2 search for a saddle and its ends in our DFT code, with the learned potential PET-MAD choosing the steps (140 atoms): 6,663 s on 16 vCPUs (Intel Xeon).", "r²SCAN+rVV10 single point on a slab in our DFT code, with a search for lower electronic states, 2 runs (112 to 140 atoms): 305 to 656 s each on 16 vCPUs (AMD EPYC, Intel Xeon).", "optB88-vdW single point on a slab in our DFT code, with a search for lower electronic states, 2 runs (112 to 140 atoms): 109 to 170 s each on 16 vCPUs (AMD EPYC, Intel Xeon).", "RPBE single point on a slab in our DFT code, with a search for lower electronic states, 2 runs (112 to 140 atoms): 99 to 161 s each on 16 vCPUs (AMD EPYC, Intel Xeon).", "rev-vdW-DF2 force constants of an adsorbate by finite differences in our DFT code, 5 runs (140 atoms): 1,255 to 4,780 s each on 16 vCPUs (AMD EPYC, Intel Xeon)."]}